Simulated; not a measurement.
{"formula": "YF3", "space_group": "P6_3/m", "property": "point defect", "of": {"defect": "F vacancy"}, "method": {"name": "DD-RSH-CAM supercell at one k-point, with the atoms held where r²SCAN left them after a search in PBEsol, and corrected for its size", "program": "VASP 6.6.1, with our DFT code for the band gap and the permittivities, and pydefect 0.10.1 for the correction", "known_error": "Seven anion vacancies' levels were 0.2 eV from measured ones on average."}, "notes": ["Charges from +1 to −3 were calculated, in a supercell of 72 atoms whose images lie 10.2 Å apart. There, at one mean-value k-point, away from Γ, VASP relaxed eleven defect structures with PBEsol, and then, with r²SCAN, the best at each charge that the defect held. A relaxation stops, often at its first step in the second functional, once it is predicted to gain under 4 meV more in the first or 8 meV in the second, and that gain is counted. One that runs out of steps may have up to 50 meV left. The size correction (after Kumagai and Oba) uses a static permittivity of 6.4 to 9.0 by axis.", "A charge more negative than −1 would be unusual for this defect, and isn't counted.", "In our tests on seven alkali halides, DD-RSH-CAM's gap was within 0.45 eV of the measured one in five, and 0.8 and 1.3 eV too wide in the two fluorides. So this gap may be too wide, and levels may lie nearer one edge or both than is given.", "The remaining notes are on the crystal's structure and ground state.", "The gap of a halide in r²SCAN is typically 25 to 35% too narrow, by our tests."], "caution": "Some of these results are doubtful; see the notes after them.", "values": {"host_band_gap_eV": 14.29, "stable_charges": [1, 0, -1], "further_charges_may_be_stable": true, "transition_levels": [{"charges": "+1/0", "above_valence_band_eV": 10.26, "below_conduction_band_eV": 4.03}, {"charges": "0/-1", "above_valence_band_eV": 11.31, "below_conduction_band_eV": 2.98}]}, "structure": {"cell": {"a": 5.872, "c": 3.576}, "sites": [["Y", "2c", "1/3", "2/3", 0.25], ["F", "6h", 0.4053, 0.0855, 0.25]], "relaxed_in": "r²SCAN", "starting_structure": "a calculated one from the Open Quantum Materials Database"}, "ground_state": {"method": "r²SCAN", "program": "our DFT code", "energy_above_hull_meV_per_atom": 18, "magnetic_order": "none"}, "notes_on_the_results": {"notes": ["VASP then ran DD-RSH-CAM on five of the defect's structures and on the perfect cell, with the atoms held. Those are the states that were stable in r²SCAN or might become so, and the hybrid hasn't tested any other charge. The valence-band top is the perfect cell's highest level, moved by r²SCAN's step from its k-point to the true top, and the gap of 14.3 eV is DD-RSH-CAM's by our DFT code. DD-RSH-CAM's share of exact exchange falls from 100% at short range to 42% at long range, which is the inverse of the crystal's electronic permittivity, and is half way between at 0.3 Å.", "As the Fermi level rises through the gap, the defect's charge seems to go from +1 to 0, then −1, then −3. (+1/0) lies 10.26 eV above the valence-band top and 4.03 eV below the conduction-band bottom. (0/−1) lies 11.31 eV above the valence-band top and 2.98 eV below the conduction-band bottom. (−1/−3) isn't settled, and came out 13.51 eV above the valence-band top and 0.78 eV below the conduction-band bottom. It takes more than one electron at once, but there the charge −2 lies 0.05 eV higher, so near that a negative U isn't shown.", "Counting from the valence-band top, the study from r²SCAN's energies, in HSE06's gap of 10.4 eV, has (+1/0) at 7.31 eV; (0/−1) at 8.46 eV. That puts (+1/0) 3.13 eV and (0/−1) 1.97 eV below HSE06's conduction-band bottom.", "At a charge of +1, its 3 nearest Y (at first 2.28 to 2.33 Å away) move about 0.2 Å outwards, and its 4 nearest F (at first 2.56 to 2.59 Å away) move by up to 0.4 Å inwards. At a charge of 0, with one unpaired electron and 88% of the atoms' spin on three Y, its 3 nearest Y (at first 2.28 to 2.33 Å away) move by under 0.05 Å on average, and its 4 nearest F (at first 2.56 to 2.59 Å away) move by under 0.05 Å on average. At a charge of −1, its 3 nearest Y (at first 2.28 to 2.33 Å away) move about 0.1 Å inwards, and its 4 nearest F (at first 2.56 to 2.59 Å away) move about 0.05 Å outwards. At a charge of −3, its 3 nearest Y (at first 2.28 to 2.33 Å away) move by 0.1 to 0.4 Å inwards, and its 4 nearest F (at first 2.56 to 2.59 Å away) move by 0.1 to 0.5 Å outwards.", "At a charge of −3 the defect has more electrons than its kind usually holds. The extra electrons may be trapped on the host's atoms beside it, and no run shows whether they would be lower if trapped far away.", "The remaining notes are on the crystal's structure and ground state.", "The crystal lies 18 meV per atom above another structure of this formula, a measured one (COD 4124705) in space group Pnma."]}, "run_times": {"this_property": ["Our DFT code, r²SCAN DFPT permittivity and Born charges with their ground state (8 atoms, 112 k-points, further k-points of its own for the field's response): 10 s on 4 vCPUs (AMD EPYC).", "Our DFT code, RPA@r²SCAN dielectric matrix at one q-point with its ground state (8 atoms, 12 k-points, 959 empty bands, 150 eV screening cutoff): 11 s on 16 vCPUs (Intel Xeon).", "Our DFT code, DD-RSH-CAM single point (8 atoms, 96 k-points): 15 s on 16 vCPUs (Intel Xeon).", "Our DFT code, DD-RSH-CAM's screened stand-in single point with band energies (8 atoms, 96 k-points, bands at 1 k-point): 17 s on 16 vCPUs (AMD EPYC).", "Our DFT code, r²SCAN single point (8 atoms, 112 k-points): 5 s on 4 vCPUs (AMD EPYC).", "Our DFT code, HSE06 single point with band energies (8 atoms, 96 k-points, bands at 1 k-point): 14 s on 16 vCPUs (AMD EPYC).", "Our DFT code, r²SCAN single point with band energies (8 atoms, 200 k-points, bands at 4 k-points): 6 s on 4 vCPUs (AMD EPYC).", "Our DFT code, r²SCAN DFPT Γ-point phonons, permittivity and Born charges with their ground state (8 atoms, 112 k-points, further k-points of its own for the field's response): 13 s on 16 vCPUs (AMD EPYC).", "pydefect, finite-size charge corrections, 16 runs: 2 to 3 s each on 4 vCPUs, summing to 39 s.", "Its runs, timed or not, include those on the perfect crystal, and the semilocal search for the defect's structures."]}}